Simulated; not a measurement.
{"formula": "BeO", "space_group": "P6_3mc", "property": "sound speeds, the Debye temperature, and rough estimates of the thermal conductivity", "method": {"name": "Christoffel's equation for sound, starting from the crystal as relaxed in PBE+D3", "program": "dft", "run_in": "PBE+D3", "by_quantity": ["Debye temperature, longitudinal speed of sound, transverse speed of sound: PBE+D3, from the elastic constants"], "in_general": "The elastic constants, from strained cells in the ground state's own method, give the speeds and the Debye temperature. Cahill's model gives the conductivity of a glass, and Slack's formula a rough one for the crystal, with no scattering calculated and the anharmonicity guessed from Poisson's ratio. In our test on 51 measured crystals, with r²SCAN's elastic constants, Slack's was typically off by a factor of 2.6, either way. The ground state's own program gives the stresses. Our own scripts fit the elastic constants to them, and apply the published formulas."}, "values": {"longitudinal_sound_speed_of_a_polycrystal_in_km/s": 11.9, "shear_sound_speed_of_a_polycrystal_in_km/s": 7.23, "Debye_mean_of_the_sound_speeds_in_km/s": 7.98, "highest_sound_speed_in_any_direction_in_km/s": 12.61, "lowest_sound_speed_in_any_direction_in_km/s": 6.81, "acoustic_impedance_of_a_polycrystal_in_MRayl": 36.1, "Debye_temperature_from_the_elastic_constants_in_K": 1250, "least_lattice_thermal_conductivity_at_300_K_by_Cahill's_model_in_W/(m_K)": 1.95, "lattice_thermal_conductivity_at_300_K_by_Slack's_formula_in_W/(m_K)": 116.6}, "structure": {"cell": {"a": 2.69, "c": 4.37}, "sites": [["Be", "2b", "1/3", "2/3", 0], ["O", "2b", "1/3", "2/3", 0.3777]], "relaxed_in": "PBE+D3", "starting_structure": "a measured one from the Crystallography Open Database"}, "notes_on_the_results": {"notes": ["Sound, from the elastic constants by the DFT code's PBE+D3: in a polycrystal 11.90 km/s lengthwise and 7.23 in shear, from a bulk modulus of 218 GPa, a shear modulus of 159 GPa and a density of 3.03 g/cm³. Its acoustic impedance is 36.1 MRayl.", "The three waves' speeds in km/s are 12.09, 7.26 and 6.81 along a; 12.61, 6.81 and 6.81 along c. Over all directions they range from 6.81 to 12.61.", "Debye temperature: 1250 K, from a mean speed of 7.98 km/s, which is over the single crystal's directions and weights the slowest waves most.", "Cahill's model gives 1.95 W/(m K) at 300 K for the conductivity that its lattice would have as a glass, which is roughly the least that it could have.", "Slack's formula gives 120 W/(m K) at 300 K, for 4 atoms in the primitive cell and a Grüneisen parameter of 1.31, which is only guessed from Poisson's ratio, 0.21. No scattering of phonons was calculated."]}, "run_times": {"this_calculation": ["PBE+D3 relaxation in a fixed cell for the elastic constants, 4 runs (4 atoms, 847 k-points): from 1 s (3 steps) to 22 s (4 steps) on 4 vCPUs, summing to 29 s."]}}